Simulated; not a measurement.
{"material": "amorphous Zn₄₉Ga₃₂Sn₁₉ oxide", "family": "amorphous oxide semiconductors", "design": {"base": "Zn", "second": "Ga", "second_percent": 32, "third": "Sn", "third_percent": 19, "fourth": null, "fourth_percent": 0}, "nominal_atomic_percent": {"Ga": 13.62, "O": 57.45, "Sn": 8.09, "Zn": 20.85}, "method": "One cell of this glass, which learned potentials quenched from the melt and DFT then relaxed. One cell's values scatter about the glass's. Springs kept the hot anions from pairing. So fast a quench leaves more disorder than a real glass has, and the composition may really crystallise or unmix. VASP then calculated the cells in r²SCAN+rVV10 at one k-point, without spin. A cell counts as relaxed if no force is over 0.15 eV/Å. A learned potential proposes how the ions follow a strain or a field, and directions in which it slides are pinned. That can leave one cell's modulus a fifth too high. The moduli are Voigt's averages, an upper bound. Neighbours are counted within 1.32 times the cation's usual distance to its three nearest anions, and their means are over the cations. The mean bond length averages each kind of bond's median. The formation energy is from the elements' crystals and molecules, whose runs had their own cutoff and k-meshes, with no correction. The electrons' responses are plain r²SCAN's. The spectrum is of independent electrons on a finer mesh, with the empty bands raised by HSE06's shift. Tauc's line is fitted where α is 30,000 to 200,000 per cm, and no gap is given where it ends well below the cells' lowest transitions. The index is at 633 nm, from ε∞ in a finite field, with that spectrum's dispersion.", "check_against_measurements": {"summary": "Against measurements on dense films and bulk glasses of oxides and oxynitrides, this method's mean error, and its root-mean-square error in a change, were: density 1% low and 5% (45 cases); Young's modulus 18% low and 21% (29 cases); index 1% high and 3% (34 cases); dielectric constant κ 3% low and 37% (76 cases); Tauc gap 13% low and 23% (31 cases, and 1 with no value). Over amorphous materials of all sorts, they were 1% high and 2% for 50 bond lengths, and 1% high and 13% for 53 coordination numbers. No formation energy or thermal conductivity was compared.", "properties": {"density": {"bar": "met", "least_change_taken_as_resolved": "12%"}, "Young's modulus": {"bar": "missed, with an error in a change of 21% (23% among films), against a bar of 11% and 64% for predicting no change", "least_change_taken_as_resolved": "26%"}, "refractive index": {"bar": "missed, with an error in a change of 4.1% among films, against a bar of 3.5% and 19% for predicting no change", "least_change_taken_as_resolved": "7%"}, "dielectric constant κ": {"bar": "missed, with an error in a change of 37% (45% among films), against a bar of 15% and 90% for predicting no change", "least_change_taken_as_resolved": "57%"}, "mean bond length": {"bar": "missed, with an error in a change of 2.7% among films, against a bar of 2% and 22% for predicting no change", "least_change_taken_as_resolved": "4%"}, "mean coordination number": {"bar": "missed, with an error in a change of 13% (15% among films), against a bar of 10% and 69% for predicting no change", "least_change_taken_as_resolved": "17%"}}}, "atoms_in_the_cell": {"Ga": 14, "O": 58, "Sn": 8, "Zn": 21}, "density_g_per_cm3": 5.715, "youngs_modulus_gpa": 103.162, "mean_coordination": 4.767, "mean_bond_length_angstrom": 1.987, "formation_energy_ev_per_atom": -1.757, "bulk_modulus_gpa": 97.157, "shear_modulus_gpa": 38.987, "failures": [], "structure_from_the_learned_potential": {"cubic_cell_side_angstrom": 10.739, "positions_angstrom": {"Ga": [[4.342, 2.391, 3.191], [3.908, 8.565, 10.075], [5.579, 5.804, 8.705], [4.306, 0.99, 0.093], [5.629, 9.518, 5.298], [5.068, 3.942, 0.687], [8.175, 0.199, 8.487], [5.455, 7.317, 2.893], [5.715, 0.007, 2.458], [1.026, 9.608, 0.304], [10.35, 9.999, 2.722], [4.238, 4.167, 6.291], [9.252, 7.896, 10.355], [10.681, 4.907, 1.948]], "O": [[7.25, 10.65, 5.016], [2.002, 4.787, 8.748], [2.257, 8.189, 0.082], [10.09, 6.097, 3.422], [4.821, 9.913, 0.236], [10.214, 0.058, 4.511], [1.807, 7.334, 6.7], [8.18, 2.729, 4.548], [8.43, 1.524, 9.832], [5.15, 6.518, 4.5], [2.83, 4.893, 5.214], [0.537, 9.808, 9.187], [0.417, 3.36, 2.905], [0.499, 2.067, 8.358], [8.999, 8.823, 3.417], [3.383, 3.604, 0.153], [5.563, 9.157, 3.414], [8.482, 4.131, 9.294], [3.056, 2.917, 6.996], [5.854, 1.453, 3.654], [10.445, 5.137, 6.912], [6.434, 10.279, 8.764], [3.259, 9.657, 8.637], [2.869, 2.151, 4.161], [5.806, 2.289, 10.682], [10.185, 6.996, 9.021], [7.857, 5.287, 5.042], [7.935, 3.541, 1.85], [9.984, 0.968, 1.984], [6.11, 5.087, 10.465], [0.206, 3.636, 0.346], [7.179, 0.048, 1.414], [2.011, 7.323, 4.048], [4.034, 8.734, 5.844], [0.138, 2.821, 5.554], [4.175, 1.054, 1.89], [6.976, 8.437, 6.121], [1.733, 0.663, 0.181], [9.438, 5.967, 0.889], [10.164, 8.833, 0.917], [6.967, 6.2, 2.624], [5.173, 7.557, 9.227], [7.195, 6.347, 7.898], [4.604, 5.895, 6.968], [1.809, 0.23, 6.766], [8.524, 9.069, 9.062], [9.343, 10.621, 7.077], [7.342, 1.827, 7.431], [1.38, 9.461, 2.287], [4.167, 7.274, 1.655], [5.373, 3.895, 8.243], [5.613, 3.496, 5.222], [9.948, 8.081, 6.125], [4.979, 0.516, 6.142], [3.693, 1.398, 9.125], [5.155, 3.95, 2.538], [1.518, 5.813, 1.503], [7.68, 7.879, 0.651]], "Sn": [[3.404, 6.828, 5.473], [1.797, 0.584, 8.835], [6.632, 1.737, 5.523], [2.252, 7.578, 2.081], [8.702, 7.188, 2.339], [6.911, 2.877, 9.085], [8.794, 9.497, 5.381], [6.981, 4.242, 3.556]], "Zn": [[6.814, 8.327, 8.18], [9.381, 4.21, 5.565], [8.984, 5.686, 8.095], [0.805, 2.029, 1.303], [1.636, 3.634, 4.379], [10.238, 8.785, 7.92], [0.028, 1.02, 6.306], [6.785, 9.517, 0.007], [6.606, 6.458, 5.928], [9.877, 1.989, 3.774], [1.118, 3.643, 7.239], [8.187, 1.637, 1.234], [4.773, 0.042, 8.03], [3.163, 1.308, 5.836], [1.824, 4.778, 10.656], [7.926, 4.909, 0.387], [9.993, 2.85, 9.606], [1.039, 6.288, 8.099], [3.496, 3.401, 8.91], [0.288, 6.955, 5.004], [2.451, 9.128, 6.925]]}}, "structure_relaxed_by_dft": {"cubic_cell_side_angstrom": 10.709, "positions_angstrom": {"Ga": [[4.317, 2.403, 3.207], [3.894, 8.528, 10.074], [5.563, 5.79, 8.676], [4.173, 1.001, 0.107], [5.622, 9.501, 5.272], [5.048, 3.898, 0.69], [8.17, 0.192, 8.483], [5.45, 7.297, 2.851], [5.669, 0.01, 2.42], [1.029, 9.587, 0.322], [10.325, 9.969, 2.719], [4.24, 4.152, 6.285], [9.224, 7.849, 10.337], [10.631, 4.875, 1.934]], "O": [[7.247, 10.625, 4.988], [2.026, 4.789, 8.74], [2.218, 8.137, 0.069], [10.044, 6.051, 3.416], [4.775, 9.902, 0.271], [10.196, 0.065, 4.498], [1.815, 7.317, 6.682], [8.167, 2.719, 4.519], [8.414, 1.525, 9.818], [5.138, 6.492, 4.463], [2.822, 4.88, 5.203], [0.495, 9.829, 9.202], [0.416, 3.332, 2.9], [0.505, 2.083, 8.333], [8.966, 8.795, 3.426], [3.349, 3.517, 0.18], [5.553, 9.126, 3.389], [8.453, 4.129, 9.237], [3.028, 2.913, 6.972], [5.839, 1.452, 3.639], [10.462, 5.191, 6.82], [6.419, 10.253, 8.763], [3.231, 9.626, 8.626], [2.831, 2.141, 4.158], [5.776, 2.26, 10.652], [10.183, 6.965, 9.002], [7.826, 5.269, 5.036], [7.925, 3.546, 1.831], [9.977, 0.955, 1.948], [6.069, 5.068, 10.429], [0.197, 3.624, 0.347], [7.179, 0.044, 1.428], [1.989, 7.281, 4.034], [4.026, 8.712, 5.817], [0.128, 2.833, 5.547], [4.13, 1.069, 1.908], [6.968, 8.419, 6.11], [1.813, 0.671, 0.186], [9.412, 5.972, 0.861], [10.135, 8.78, 0.953], [6.959, 6.171, 2.602], [5.16, 7.542, 9.202], [7.186, 6.326, 7.873], [4.594, 5.895, 6.944], [1.788, 0.225, 6.744], [8.518, 9.03, 9.034], [9.33, 10.601, 7.06], [7.331, 1.819, 7.405], [1.4, 9.444, 2.29], [4.149, 7.258, 1.614], [5.352, 3.871, 8.201], [5.599, 3.483, 5.2], [9.926, 8.055, 6.126], [4.971, 0.516, 6.129], [3.684, 1.396, 9.064], [5.134, 3.961, 2.54], [1.519, 5.771, 1.518], [7.632, 7.866, 0.656]], "Sn": [[3.399, 6.81, 5.444], [1.79, 0.59, 8.798], [6.627, 1.731, 5.504], [2.236, 7.544, 2.075], [8.686, 7.177, 2.334], [6.886, 2.857, 9.061], [8.781, 9.47, 5.378], [6.96, 4.232, 3.541]], "Zn": [[6.805, 8.304, 8.16], [9.364, 4.206, 5.514], [8.986, 5.683, 8.032], [0.833, 2.024, 1.302], [1.625, 3.644, 4.368], [10.234, 8.757, 7.91], [0.02, 1.041, 6.294], [6.751, 9.515, 0.01], [6.583, 6.448, 5.909], [9.856, 1.973, 3.749], [1.123, 3.667, 7.208], [8.168, 1.638, 1.238], [4.76, 0.027, 8.015], [3.15, 1.294, 5.823], [1.828, 4.747, 10.643], [7.89, 4.92, 0.367], [9.959, 2.853, 9.575], [1.08, 6.299, 8.109], [3.488, 3.386, 8.884], [0.281, 6.853, 5.055], [2.448, 9.107, 6.893]]}}, "run_times": ["melt and quench on the learned potential PET-MAD-S 1.6 (with VASP's single points, to correct its pressure), 6 runs (99 to 101 atoms): 2,161 to 5,108 s each on 16 vCPUs (AMD EPYC, Intel Xeon).", "r²SCAN+rVV10 relaxation in VASP, 6 runs (99 to 101 atoms): 687 to 3,327 s each on 16 vCPUs (AMD EPYC).", "r²SCAN response to a field in VASP, 4 runs (101 atoms): 1,305 to 5,316 s each on 16 vCPUs (AMD EPYC, Intel Xeon).", "r²SCAN+rVV10 force constants in VASP, 4 runs (101 atoms): 1,849 to 2,366 s each on 16 vCPUs (AMD EPYC).", "r²SCAN+rVV10 elastic constants in VASP, 6 runs (99 to 101 atoms): 2,654 to 6,814 s each on 16 vCPUs (AMD EPYC, Intel Xeon).", "HSE06 levels in VASP, 4 runs (101 atoms): 375 to 441 s each on 16 vCPUs (AMD EPYC).", "r²SCAN optical spectrum in VASP, 4 runs (101 atoms): 1,317 to 2,447 s each on 16 vCPUs (AMD EPYC, Intel Xeon)."]}